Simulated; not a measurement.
{"formula": "SrYCuTe3", "space_group": "Cmcm", "property": "electric field gradients and quadrupole couplings", "method": {"name": "r²SCAN+rVV10", "program": "dft", "known_error": "In our tests on 74 crystals, 83 quadrupole couplings of various elements lay typically 10% from the measured ones, and within 25% four times in five, though small ones can be far off."}, "notes": ["The gradients are for atoms at rest. Vzz is the tensor's principal value of largest size. A coupling is the size of eQVzz/h, for the isotope's tabulated quadrupole moment Q (Stone, IAEA, INDC(NDS)-0833, 2021). A site's number counts its element's sites in the structure's order.", "Spin–orbit coupling is left out, which can move the gradients at and beside Te. In our tests it moved some heavy elements' by next to nothing, and Bi's in Bi₂Se₃ by over half.", "The remaining notes are on the crystal's structure and ground state.", "r²SCAN+rVV10 puts Cu's and Ag's filled d levels too high, so such a compound's gap is typically 0.6 to 1.1 eV too narrow, and can close.", "With spin–orbit coupling a gap in r²SCAN+rVV10 is usually too narrow, so it needn't be nearer the real one than the gap without."], "values": {"sites": {"Sr": {"Vzz_1e21_V_per_m2": -2.44, "asymmetry": 0.44, "isotope": "87Sr", "quadrupole_coupling_size_MHz": 18.0, "highest_NQR_line_MHz": 2.96}, "Y": {"Vzz_1e21_V_per_m2": -0.73, "asymmetry": 0.63}, "Cu": {"Vzz_1e21_V_per_m2": 0.7, "asymmetry": 0.68, "Vzz_axis": "along a", "isotope": "63Cu", "quadrupole_coupling_size_MHz": 3.73, "highest_NQR_line_MHz": 2.0}, "Te1": {"Vzz_1e21_V_per_m2": -10.6, "asymmetry": 0.66}, "Te2": {"Vzz_1e21_V_per_m2": 11.9, "asymmetry": 0.05}}}, "structure": {"cell": {"a": 4.326, "b": 14.418, "c": 11.304}, "sites": [["Sr", "4c", 0, 0.2458, 0.25], ["Y", "4a", 0, 0, 0], ["Cu", "4c", 0, 0.5297, 0.25], ["Te", "4c", 0, 0.9214, 0.25], ["Te", "8f", 0, 0.3587, 0.5659]], "relaxed_in": "r²SCAN+rVV10", "starting_structure": "a calculated one, made by putting other elements into a structure from the Materials Project or the Crystallography Open Database and relaxing it with the learned potential PET-OMat"}, "ground_state": {"method": "r²SCAN+rVV10", "program": "dft", "energy_above_hull_meV_per_atom": 0, "magnetic_order": "none"}, "notes_on_the_results": {"notes": ["By Löwdin's projections, Cu's d orbitals hold 9.83 electrons, and dxy + dx²−y² − (dxz + dyz)/2 − dz² is −0.01, with z along the axis of Vzz. These counts move charge from anions to cations, so they compare only between sites with like neighbours, and to about 0.03 electron. A positive imbalance makes Vzz more positive, but uneven p orbitals, which aren't counted, often outweigh it."]}, "run_times": {"this_property": ["r²SCAN+rVV10 single point with electric field gradients (12 atoms, 120 k-points): 22 s on 4 vCPUs (AMD EPYC).", "r²SCAN+rVV10 single point (12 atoms, 120 k-points): 34 s on 4 vCPUs (AMD EPYC).", "Together these used 3.7 vCPU-minutes."]}}